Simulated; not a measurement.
{"film": "amorphous In–Ga oxide (In:Ga = 1:2)", "defect": "one H in an oxygen vacancy", "series": "Single H atoms in oxygen vacancies in amorphous In–Ga oxide (In:Ga = 1:2), from site to site", "method": "Plane-wave PAW DFT in our DFT code, at the one k-point (¼, ¼, ¼) and at the film's own fixed lattice. r²SCAN found the structures, with the middle of a smooth cutoff at 330 eV in the searches and then at 540 eV. HSE06, DD-PBE0 and HISS are single points at those structures, at 510 eV. DD-PBE0 has 1/ε∞ = 0.284 of exact exchange, by the film's calculated ε∞, and HISS is a double range-separated hybrid. An even number of electrons was relaxed without spin, and then tested for a lower magnetic state in r²SCAN, but in the hybrids only at saddles with a narrow gap. \"HSE06, relaxed\" is no single point, but has each structure converged again in HSE06. At each charge DFT relaxed starting structures about the site, and for a full shell that stayed there a learned potential proposed more. The lowest form at the site was taken, which needn't be the lowest in the cell. Where hops were searched, it then settled, step by step, into any lower minimum that it reaches with its electrons kept, either over less than 0.2 eV or, if that minimum is no hop away, by a way no higher than its lowest hop. Values are for the settled form unless they say otherwise. Only forms with the H on metal were searched, and a hydroxyl beside trapped electrons may lie lower. Further electrons count as the defect's if a metal within 4.2 Å of the H has a good share of them, so their trap may be a new bond beside it. Some starts at −1 moved metals or an O by 1 to 3 Å to make room for one, and how fast such a form arises is unknown. The learned potential followed up only the first round of those starts, and only where that gave a new or lower form. A formation energy has the Fermi level at the conduction edge, counts O from ½O₂ and H from ½H₂ at rest, and has Kumagai and Oba's correction for a charge's images. A level (q/q′) is the Fermi level at which those charges tie. Levels are counted from the same method's conduction edge in the perfect cell, with its atoms at rest, so a negative one is in the gap and a positive one in the band. That edge is at Γ, from a 2×2×2 mesh. Electrons that spread over more than a quarter of the atoms are the band's, and give no value. Atoms' shares and charges, lengths and harmonic wavenumbers are r²SCAN's. A free energy adds the ideal gas and three modes for each atom that comes or goes, and no other change in the film's vibrations or edges. To see whether the glass itself had relaxed, each full shell's form was undone, with any missing O put back in the best of up to 25 holes. A form one hop away wasn't, and may include such a gain. It's the end of one of the lowest few hops, and others may end lower. In, Ga and Zn count as bonded to O within 2.65, 2.35 and 2.5 Å, and to H within 2.45, 2.2 and 2.25. A bond to O is broken or made if it passes that by 0.15 Å on both sides. Coordinates are in Å from the O, the vacant site, the H or the middle of two H.", "film's_making": "The film is modelled by 8 cubic, periodic and stoichiometric cells of 180 atoms, with no surface and no hydrogen of their own. A learned potential cooled each from a melt, at 10 K/ps from 1,900 to 700 K, at no pressure. r²SCAN relaxed the cells to zero pressure, though a cube keeps a shear stress of about 1 GPa, and aged them: it put a vacancy (neutral, and +2) or a proton at each O, or a hydride beside each metal atom, relaxed, undid that and relaxed again, and kept any form that was over 0.04 eV lower with no O–O or metal–metal bond. A wider search can still find lower ones. A sputtered or ALD film isn't made so, and its structure may differ.", "known_errors": "At 34 sites r²SCAN's search was repeated with twice the effort and another seed. Of their 60 forms, 49 kept their energy within 0.05 eV. Seven came out lower, by up to 0.4 eV (about 30% of r²SCAN's gap), and four higher, by up to 0.75. Forms in five compositions were relaxed again in cells eight times as large, in r²SCAN at the lower cutoff and with no new search. Some bare vacancies then gave their electrons to the band, and fell by 0.4 to 1.5 eV (30% of r²SCAN's gap or more), so the small cell can hold forms that a film wouldn't. They were all three neutral ones whose filled level lay within 0.3 eV of the conduction edge, three of 13 from there to 0.7, and seven of nine at +1 within 0.6, but none of 13 deeper forms. With electrons kept at the defect, 39 levels moved by 0.05 eV (root mean square; 4% of that gap), and 81 formation energies by 0.06, but 20 others, in which more than five atoms move over 0.5 Å, by 0.18 (15%). At the same structures, 16 r²SCAN levels differed in VASP by 0.04 eV, and 40 formation energies by 0.07 (root mean squares; 3 and 5% of the gap). From each method's conduction edge, 29 levels lay on average 0.57 eV higher in r²SCAN than in the RPA with G₀W₀'s edge, and 0.40 higher in HSE06 (19 and 14% of G₀W₀'s gap). DD-PBE0's and HISS's differed from the RPA's by 2 and 5% of it (root mean squares), though their gaps are 17% wider. Those tests were made before starts that rearrange the film were added at −1. With about twice the starts, that form's energy then stayed within 0.05 eV at 11 of 16 sites, fell at two, by up to 0.7 eV (about half of r²SCAN's gap), and rose at three, by up to 0.5. In cells eight times as large, 20 forms with two electrons trapped beside one H were relaxed again too. Five of the nine whose filled level lay over r²SCAN's conduction edge or within 0.3 eV of it gave them to the band, but none of 11 deeper ones. With their electrons kept, their levels moved by 0.05 eV (root mean square; 3% of r²SCAN's gap). ", "lab_check": "We found no measured thermodynamic level or formation energy of this defect in an amorphous film, so those and their trends with composition are unchecked. In crystalline ZnO, r²SCAN makes H on an O site a shallow donor, as is observed. Five of hydrogen's harmonic wavenumbers in crystalline ZnO and In₂O₃ were 5.3% from measured ones in r²SCAN (root mean square, with the stretches' anharmonicity taken out), which just misses our bar of 5%. This defect's two were 8% low and 5% high. HSE06's gap of amorphous InGaZnO₄ is 21% under measured ones, and DD-PBE0's and HISS's are 8 to 9% over.", "cell": {"atoms": "In24 Ga48 O108", "side_Å": 13.18, "film's_density_g/cm³": 5.82}, "site": "cell 8, site 95 (In2Ga), an O that was chosen at random, apart from its cell's others", "that_O_in_the_perfect_film": {"its_metals_(and_how_many_O_each_has)": "Ga at 1.82 Å (5 O), In at 2.10 Å (5 O), In at 2.21 Å (5 O)", "Bader_charge_e": -1.3, "electron's_potential_energy_over_the_mean_at_O_eV": 0.07, "atoms_within_3.5_Å_xyz": "O 0.00 0.00 0.00; Ga -0.27 0.77 -1.63; In -1.78 -0.38 1.05; In 1.77 -1.26 0.37; O -0.50 -1.14 -2.50; O 2.35 -0.90 -1.63; O -1.89 -2.34 0.19; O -0.49 2.82 -0.98; O 2.62 0.25 1.54; O 0.76 -2.32 1.84; Ga 1.99 2.00 1.28; O 2.22 2.15 -0.50; O -1.13 -0.30 3.02; O -2.20 1.70 1.68; O 1.04 1.34 -2.80; Ga -1.69 -2.30 -1.63; O -3.38 0.28 -0.11; O -1.80 1.35 -2.62; O 0.51 2.85 1.95"}, "cell's_gap_eV": {"r²SCAN": 1.74, "HSE06": 2.8, "DD-PBE0": 3.84, "HISS": 3.78, "HSE06, relaxed": 2.84}, "calculated_static_permittivity_in_the_correction": 12.8, "charges": [{"charge": "+1", "starting_structures": "23", "hydrogen_is": "H on metal", "hydrogen": [{"nearest_O_Å": 2.736, "its_metals": "Ga at 1.55 Å (4 O)", "Bader_charge_e": -0.38}], "from_the_chosen_site_Å": 0.42, "film's_change": {"furthest_move": "In by 1.18 Å", "move_over_0.5_Å": "4 In and 2 O", "bonds_broken": "2 In–O and 1 Ga–O", "bonds_made": "3 In–O and 1 Ga–O"}, "atoms_within_3.5_Å_xyz": "H 0.00 0.00 0.00; Ga -0.10 0.66 -1.39; O -0.32 -1.25 -2.41; O -0.25 2.70 -0.80; O -1.55 -2.54 0.42; O -3.04 0.23 0.06; O 2.42 1.90 -0.32; O 1.23 1.15 -2.60; In 2.43 -1.90 0.42; In -2.47 -1.00 1.62; Ga 2.22 1.65 1.45; O 2.54 -1.09 -1.46; Ga -1.38 -2.45 -1.40; O -0.89 -0.52 2.98; O -1.58 1.24 -2.46; O -2.04 1.61 1.94; O 2.89 -0.12 1.56; O 0.78 2.53 2.15; O 1.22 -2.60 1.91", "H's_wavenumbers_cm⁻¹": [1933, 715, 596], "formation_energy_eV": {"r²SCAN": 2.96, "HSE06": 2.96, "DD-PBE0": 3.4, "HISS": 3.48, "HSE06, relaxed": 3.0}, "of_which_the_images'_correction_in_r²SCAN_eV": 0.08, "to_add_for_a_free_energy_eV": {"note": "Those two gases can't be in equilibrium together. In H₂, water sets a far lower potential for O, which wasn't calculated."}}, {"charge": "0", "starting_structures": "12, of which 4 gave electrons to the conduction band", "hydrogen_is": "H on metal", "hydrogen": [{"nearest_O_Å": 2.741, "its_metals": "Ga at 1.55 Å (4 O)", "Bader_charge_e": -0.38}], "trapped_electrons": {"of_the_highest_filled_level": "In with 4 O has 23% (and gains 0.39 e), In with 4 O has 19% (and gains 0.25 e)", "closest_of_those_metals": "In–In at 3.46 Å, against 3.86 in the perfect film"}, "from_the_chosen_site_Å": 0.46, "film's_change": {"furthest_move": "O by 1.64 Å", "move_over_0.5_Å": "3 O and 2 In", "bonds_broken": "2 In–O and 1 Ga–O", "bonds_made": "4 In–O"}, "trapped_electrons'_Kohn–Sham_level_eV": {"r²SCAN": -0.64, "HSE06": -1.17, "DD-PBE0": -2.08, "HISS": -1.69}, "formation_energy_eV": {"r²SCAN": 4.63, "HSE06": 4.61, "DD-PBE0": 4.67, "HISS": 5.01}}, {"charge": "−1", "starting_structures": "112, of which 50 gave electrons to the conduction band, 4 trapped their charge elsewhere in the film and 1 went to another place or bonding", "hydrogen_is": "H on metal", "hydrogen": [{"nearest_O_Å": 2.721, "its_metals": "Ga at 1.56 Å (3 O)", "Bader_charge_e": -0.42}], "trapped_electrons": {"of_the_highest_filled_level": "In with 3 O has 26% (and gains 0.78 e), In with 4 O has 16% (and gains 0.40 e)", "closest_of_those_metals": "In–In at 2.98 Å, against 3.86 in the perfect film"}, "from_the_chosen_site_Å": 0.52, "film's_change": {"furthest_move": "O by 2.25 Å", "move_over_0.5_Å": "2 O and 1 In", "bonds_broken": "3 In–O", "bonds_made": "3 In–O and 1 Ga–O"}, "atoms_within_3.5_Å_xyz": "H 0.00 0.00 0.00; Ga 0.03 0.35 -1.52; In -1.90 -0.91 1.46; O -0.07 -1.52 -2.26; O -0.12 2.64 -0.90; O -1.90 1.38 1.80; O -0.40 -0.46 2.90; In 2.11 -2.03 0.73; O -1.51 -2.64 0.31; O -1.47 1.02 -2.48; O -3.06 -0.04 -0.02; O 2.59 -1.23 -1.25; O 1.36 0.98 -2.65; Ga 2.35 1.56 1.38; O 2.58 1.76 -0.39; O 0.90 2.50 2.01; Ga -1.35 -2.64 -1.53; O 2.91 -0.22 1.67; In -0.90 3.11 1.09", "H's_wavenumbers_cm⁻¹": [1868, 729, 620], "trapped_electrons'_Kohn–Sham_level_eV": {"r²SCAN": -1.12, "HSE06": -1.78, "DD-PBE0": -2.71, "HISS": -2.34, "HSE06, relaxed": -1.83}, "formation_energy_eV": {"r²SCAN": 4.28, "HSE06": 3.99, "DD-PBE0": 3.63, "HISS": 4.13, "HSE06, relaxed": 3.95}, "of_which_the_images'_correction_in_r²SCAN_eV": 0.1, "to_add_for_a_free_energy_eV": {"note": "Those two gases can't be in equilibrium together. In H₂, water sets a far lower potential for O, which wasn't calculated."}}], "level_(+1/−1)_from_the_conduction_edge_eV": {"r²SCAN": 0.66, "HSE06": 0.52, "DD-PBE0": 0.12, "HISS": 0.32, "HSE06, relaxed": 0.48}, "stable_charge_at_the_conduction_edge,_before_any_hop": {"r²SCAN": "+1", "HSE06": "+1", "DD-PBE0": "+1", "HISS": "+1", "HSE06, relaxed": "+1"}, "those_methods_agree_on_it": true, "formation_energy_of_this_site's_vacancy_with_no_H,_before_any_settling_elsewhere,_by_charge_eV": {"+2": {"r²SCAN": 3.9, "HSE06": 4.04, "DD-PBE0": 4.94, "HISS": 5.02, "HSE06, relaxed": 4.12}, "0": {"r²SCAN": 3.7, "HSE06": 3.4, "DD-PBE0": 3.44, "HISS": 3.7, "HSE06, relaxed": 3.4}}, "energy_of_filling_it_from_H₂,_for_each_H,_with_electrons_at_the_conduction_edge_eV": {"from charge 0 to +1": {"r²SCAN": -0.75, "HSE06": -0.44, "DD-PBE0": -0.04, "HISS": -0.22, "HSE06, relaxed": -0.4}, "from charge +2 to +1": {"r²SCAN": -0.95, "HSE06": -1.08, "DD-PBE0": -1.54, "HISS": -1.54, "HSE06, relaxed": -1.12}}, "notes": ["At charge 0, relaxing in HSE06 led to another structure, with a move of 0.5 Å, so that has no value.", "At charge −1, the film doesn't go back once the defect is undone, but in r²SCAN stays 0.33 eV over where it began."], "note_on_the_runs": "A run of rough relaxations has up to four, with the time of all and the steps of the longest.", "run_times": ["rough r²SCAN relaxations of a search, in our DFT code, 17 runs (180 atoms): 65 to 675 s each on 8 vCPUs (AMD EPYC).", "relaxations with a learned potential, and not DFT, 2 runs (180 atoms): 8 to 10 s each on one shared H100.", "rough r²SCAN relaxations of a search, in our DFT code, 61 runs (180 atoms): 174 to 2,293 s each on 4 vCPUs (AMD EPYC, AMD EPYC 9755, Intel Xeon).", "r²SCAN relaxation and single point, in our DFT code, 6 runs (180 atoms): 209 to 773 s each on 8 vCPUs (AMD EPYC, AMD EPYC 9755).", "single points in HSE06, DD-PBE0, HISS, with the search for lower states, in our DFT code, 3 runs (180 atoms): 41 to 184 s each on one H100.", "HSE06 relaxation and single point, in our DFT code, 3 runs (180 atoms): 25 to 67 s each on one H100.", "single points in HSE06, DD-PBE0, HISS, with the search for lower states, in our DFT code (180 atoms): 2,281 s on 16 vCPUs (Intel Xeon).", "HSE06 relaxation and single point, in our DFT code (180 atoms): 630 s on 16 vCPUs (AMD EPYC).", "r²SCAN force constants by finite differences, in our DFT code, 3 runs (180 atoms): 236 to 437 s each on 8 vCPUs (AMD EPYC, AMD EPYC 9755, Intel Xeon).", "the molecule O₂ in each method, in our DFT code (2 atoms): 44 s on one H200.", "the molecule H₂ in each method, in our DFT code (2 atoms): 43 s on one H200.", "single points in HSE06, DD-PBE0, HISS, with the search for lower states, in our DFT code (180 atoms): 38 s on one H200.", "HSE06 relaxation and single point, in our DFT code (180 atoms): 19 s on one H200.", "single points in r²SCAN, HSE06, DD-PBE0, HISS, with the search for lower states, in our DFT code (180 atoms): 131 s on one H200.", "single points in HSE06, with the search for lower states, in our DFT code (180 atoms): 2,797 s on 32 vCPUs (Intel Xeon)."]}